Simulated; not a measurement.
{"title": "Ga (adatom) + Si (top layer) → Ga (top layer) + Si (adatom), on Si(001)-2×1, strained by −1.5% in its plane, with its path", "sort": "an adatom's exchange into the top layer", "process": "epitaxy on Si from the vapour, or its doping, pretreatment or contamination", "equation": "Ga (adatom) + Si (top layer) → Ga (top layer) + Si (adatom)", "surface": "Si(001)-2×1, strained by −1.5% in its plane: rows of dimers, eight to a cell. It is clean. Before the step it holds one adatom, in the lowest place that was found outside the top layer. The displaced atom ends wherever the lowest path that was found leaves it, which needn't be its own lowest place.", "series": [{"series": "an adatom's exchange into the top layer, as the dopant changes (crystal: Si; face: (001)-2×1; cover: none; strain: strained by −1.5% in its plane)", "what_changes": "the dopant", "here": "Ga"}, {"series": "an adatom's exchange into the top layer, as the strain changes (dopant: Ga; crystal: Si; face: (001)-2×1; cover: none)", "what_changes": "the strain", "here": "strained by −1.5% in its plane"}], "method": {"slab": "The slab has 7 atomic layers, and was built, before its strain, at the bulk's r²SCAN+rVV10 lattice constants. Its lowest two layers are held, as is the underside's ending of H. The top's reconstruction and cover were chosen, and weren't tested against others. For this record DFT relaxed all but the 64 held atoms of the slab's 145 (GaSi₁₁₂H₃₂), in a periodic cell of 15.14 by 15.14 Å at 90° (2.29 nm²) that is 25 Å high.", "dft": "Plane-wave PAW DFT in our DFT code, with a cutoff of 510 eV (around which the plane waves fade out), the single k-point (0.25, 0.25), Gaussian smearing of 0.02 eV and a dipole correction. Structures were converged on r²SCAN+rVV10's own forces, to 0.03 eV/Å unless a doubt says otherwise, by our optimiser, in which a learned potential only chooses the next point. Each energy is then a single point with a search for lower electronic states, magnetic ones included. The values in HSE06-D3(BJ), rev-vdW-DF2 and RPBE are such single points on r²SCAN+rVV10's structures, and not those methods' own minima or saddles. RPBE has no dispersion term, so can put a state that dispersion binds, as it does a large adsorbed molecule, far too high.", "search": "Paths were searched with the potential PET-MAD (PET-MAD-S 1.6, learned from r²SCAN without spin), with D3(BJ) added. It relaxed 45 chains of images to 5 given ends, and found 40 paths, repeats included. DFT's path ran on past the finished exchange, to an end that was little or no lower, and that tail is left out. 5 of the lowest paths were then tried in DFT. The record gives one that runs downhill from the gas if there is one, and otherwise the lowest, preferring those without side reactions. Each saddle has a negative curvature in DFT, and was followed down on both sides. A lower path, or another reaction altogether, may exist.", "zero_point_terms": "They are harmonic, from the vibrations of 6 atoms at and around the reacting bonds, with all the others held. Each is for r²SCAN+rVV10's own states, and needn't suit a method whose value is between others.", "warnings": "The optimiser's points go through the program's interface for dynamics, which can warn of a trajectory's energy whenever the search jumps to an unrelated structure. A real change of electronic state at a given structure shows against its single point, and is then listed as a doubt."}, "known_errors": ["This sort of step hasn't been checked against measurements. Where 17 of our saddles' energies from the gas were set against experiments, mostly for small molecules on silicon and metals, r²SCAN+rVV10 was off by 0.38 eV on average (70% of their mean size), and too low in 16. On the same structures the error was 0.30 eV (55%) in rev-vdW-DF2, 0.28 eV (51%) in RPBE.", "In 94 random steps of this kind, a second search with two to four times the tries found a path more than 0.1 eV lower, or one with no barrier, in 6, where barriers averaged 1.0 eV. Six slower ones hadn't ended, and neither search can find a mechanism that wasn't among its routes.", "On our structures, mostly of non-metals, VASP's single points repeated 133 of r²SCAN+rVV10's barriers to 0.008 eV on average (1% of their mean size), and 159 reaction energies to 0.012 eV (1%). A finer k-mesh moved such values by under 0.01 eV on average (under 1%), and by 0.17 eV at most.", "Energies are electronic ones, extrapolated to no smearing, with no zero-point, thermal or entropy terms and no spin–orbit coupling. They hold for this slab and coverage, and the slab's size wasn't varied for this case."], "doubts": ["Some of these results are doubtful; see the notes after them."], "reacting_bonds": {"site_and_mechanism": "the Ga adatom takes a top Si atom's place, and pushes it out onto the surface"}, "outcome": "4 saddles were found on the path.", "values": [{"quantity": "barrier", "definition": "The energy of saddle 2 less that of the surface before the step. It's the path's largest rise from a minimum to a later saddle.", "eV": {"r²SCAN+rVV10": 1.31, "HSE06-D3(BJ)": 1.23, "rev-vdW-DF2": 1.2, "RPBE": 1.35}, "agreement": "The slab's 3 methods with dispersion span 0.11 eV, or 8% of r²SCAN+rVV10's value.", "zero_point_term_to_add_eV": {"r²SCAN+rVV10": -0.03}}, {"quantity": "reverse barrier", "definition": "The energy of saddle 2 less that of the path's end. It's the largest such rise on the way back from the path's end.", "eV": {"r²SCAN+rVV10": 0.71, "HSE06-D3(BJ)": 0.53, "rev-vdW-DF2": 0.3, "RPBE": 0.41}, "agreement": "The slab's 3 methods with dispersion span 0.41 eV, or 58% of r²SCAN+rVV10's value.", "zero_point_term_to_add_eV": {"r²SCAN+rVV10": -0.03}}, {"quantity": "reaction energy", "definition": "The energy of the path's end less that of the surface before the step. It's negative where the step releases energy. The product is the minimum in which this path ends, and may not be the lowest.", "eV": {"r²SCAN+rVV10": 0.6, "HSE06-D3(BJ)": 0.7, "rev-vdW-DF2": 0.9, "RPBE": 0.94}, "agreement": "The slab's 3 methods with dispersion agree on the sign, and span 0.30 eV, or 50% of r²SCAN+rVV10's value. RPBE, without dispersion, has the same sign as r²SCAN+rVV10.", "zero_point_term_to_add_eV": {"r²SCAN+rVV10": 0.0}}, {"quantity": "reaction energy to the lowest product found", "definition": "The same equation's energy, to the lowest product found, which DFT relaxed from a like state that this or another case had reached on the same face. This case's series take this value. In it Si11 is bonded to Si16, Si12 and Si28; Ga145 is bonded to Si27, Si23 and Si12.", "eV": {"r²SCAN+rVV10": 0.11, "HSE06-D3(BJ)": 0.17, "rev-vdW-DF2": 0.31, "RPBE": 0.37}, "agreement": "The slab's 3 methods with dispersion agree on the sign, and span 0.20 eV, or 182% of r²SCAN+rVV10's value. RPBE, without dispersion, has the same sign as r²SCAN+rVV10."}], "rate_constants": {"about": "log₁₀ of rates in s⁻¹ over one saddle at one site, by harmonic transition-state theory. Each takes its method's energies, and r²SCAN+rVV10's quantum vibrations of the atoms that the zero-point terms cover, with those under 50 cm⁻¹ raised to that. The spread is that of the methods with dispersion. It isn't the whole error, since tunnelling, other paths, anharmonic motion and the other atoms' entropy are left out. None is given where a barrier is too low for the theory, or from a molecule that the method binds by under 3kT. They haven't been checked against measurements, and aren't rates of growth or etching.", "tables": [{"of": "From the surface before the step over saddle 2.", "rates": [{"celsius": 400, "log10_per_second": {"r²SCAN+rVV10": 3.2, "HSE06-D3(BJ)": 3.8, "rev-vdW-DF2": 4.0, "RPBE": 2.9}, "spread_in_decades": 0.8}, {"celsius": 600, "log10_per_second": {"r²SCAN+rVV10": 5.4, "HSE06-D3(BJ)": 5.9, "rev-vdW-DF2": 6.1, "RPBE": 5.2}, "spread_in_decades": 0.7}, {"celsius": 800, "log10_per_second": {"r²SCAN+rVV10": 6.8, "HSE06-D3(BJ)": 7.2, "rev-vdW-DF2": 7.3, "RPBE": 6.7}, "spread_in_decades": 0.5}, {"celsius": 1000, "log10_per_second": {"r²SCAN+rVV10": 7.8, "HSE06-D3(BJ)": 8.1, "rev-vdW-DF2": 8.2, "RPBE": 7.6}, "spread_in_decades": 0.4}]}, {"of": "Backwards from the path's end over saddle 2.", "rates": [{"celsius": 400, "log10_per_second": {"r²SCAN+rVV10": 7.8, "HSE06-D3(BJ)": 9.2, "rev-vdW-DF2": 10.9, "RPBE": 10.1}, "spread_in_decades": 3.1}, {"celsius": 600, "log10_per_second": {"r²SCAN+rVV10": 9.0, "HSE06-D3(BJ)": 10.1, "rev-vdW-DF2": 11.4, "RPBE": 10.8}, "spread_in_decades": 2.4}, {"celsius": 800, "log10_per_second": {"r²SCAN+rVV10": 9.8, "HSE06-D3(BJ)": 10.6, "rev-vdW-DF2": 11.7, "RPBE": 11.2}, "spread_in_decades": 1.9}, {"celsius": 1000, "log10_per_second": {"r²SCAN+rVV10": 10.3, "HSE06-D3(BJ)": 11.0, "rev-vdW-DF2": 11.9, "RPBE": 11.5}, "spread_in_decades": 1.6}]}]}, "notes": ["Where two minima follow each other on the path, the saddle between them wasn't located. They can differ in conformation or in bonding.", "HSE06-D3(BJ)'s values are less sure, since the program warned of the surface before the step, saddle 1, saddle 2, saddle 3, saddle 4 and the path's end (dispersion reference change)."], "states": {"about": "All of these are r²SCAN+rVV10's, unless a key names another method. An atom's number is its place in the cell, and a bonded neighbour is any atom within about 1.3 times the sum of the covalent radii, which at a saddle can be a mere contact. Energies count from the surface before the step, with any arriving gas far away. An imaginary wavenumber is from DFT's curvature along a direction that the optimiser's model gave, so its size is a lower limit. Bader's charges are left out where their basins were doubtful, and on a slab with covalent bonds between like atoms, where their signs can mislead. Löwdin's are on another scale, and are too positive by the electrons that their orbitals miss, as their mean shows. Atoms' moments are Hirshfeld's. A slab's gap and edges are those of the whole thin slab at its k-points, surface states and underside included, so they aren't the material's own. Those points omit Γ, so they can overstate even the slab's gap, and serve only to compare states. The dipole is the whole cell's, and is positive where its positive end is on top.", "in_order": [{"state": "the surface before the step", "is": "a minimum", "energy_eV": 0.0, "bonded_neighbours_Å": {"Si11": "Si27 2.34, Si23 2.36, Si12 2.38, Ga145 2.48", "Ga145": "Si11 2.48, Si7 2.49, Si23 2.81"}, "loewdin_charges_e": {"Si11": 0.03, "Ga145": 0.2, "mean of all atoms": 0.04}, "moments_muB": {"cell": 1.0, "Si12": 0.57}, "gap_eV": {"r²SCAN+rVV10": 0.62, "HSE06-D3(BJ)": 0.98}, "band_edges_from_the_vacuum_eV": {"r²SCAN+rVV10": {"highest_filled": -5.12, "lowest_empty": -4.5}, "HSE06-D3(BJ)": {"highest_filled": -5.24, "lowest_empty": -4.27}}, "dipole_e_Å": -0.13}, {"state": "the path's start", "is": "a minimum", "energy_eV": 0.0}, {"state": "intermediate 1", "is": "a minimum", "energy_eV": 0.33, "other_bonds_since_the_reactants": "Si12–Ga145 formed"}, {"state": "saddle 1", "is": "a saddle", "energy_eV": 1.12, "imaginary_wavenumber_per_cm": 156, "bonded_neighbours_Å": {"Si11": "Si27 2.34, Si23 2.36, Ga145 2.35", "Ga145": "Si11 2.35, Si12 2.51, Si7 2.55, Si23 2.85"}, "loewdin_charges_e": {"Si11": 0.01, "Ga145": 0.06, "mean of all atoms": 0.04}, "moments_muB": {"cell": 1.0, "Si11": 0.34, "Si3": 0.12, "Si8": 0.11}, "gap_eV": {"r²SCAN+rVV10": 0.22, "HSE06-D3(BJ)": 0.43}, "dipole_e_Å": -0.17, "other_bonds_since_the_reactants": "Si12–Ga145 formed, and Si11–Si12 parted"}, {"state": "intermediate 2", "is": "a minimum", "energy_eV": 0.71, "other_bonds_since_the_reactants": "Si12–Ga145 formed, and Si7–Ga145 and Si11–Si12 parted"}, {"state": "saddle 2", "is": "a saddle", "energy_eV": 1.31, "imaginary_wavenumber_per_cm": 155, "bonded_neighbours_Å": {"Si11": "Ga145 2.32, Si23 2.33", "Ga145": "Si11 2.32, Si12 2.38, Si27 2.64, Si23 2.97"}, "loewdin_charges_e": {"Si11": 0.03, "Ga145": 0.07, "mean of all atoms": 0.04}, "moments_muB": {"cell": 1.0, "Si16": 0.44}, "gap_eV": {"r²SCAN+rVV10": 0.46, "HSE06-D3(BJ)": 0.74}, "dipole_e_Å": -0.22, "other_bonds_since_the_reactants": "Si12–Ga145 and Si27–Ga145 formed, and Si7–Ga145, Si11–Si12 and Si11–Si27 parted"}, {"state": "intermediate 3", "is": "a minimum", "energy_eV": 0.86, "other_bonds_since_the_reactants": "Si7–Si11, Si12–Ga145 and Si27–Ga145 formed, and Si7–Ga145, Si11–Si12 and Si11–Si27 parted"}, {"state": "intermediate 4", "is": "a minimum", "energy_eV": 0.74, "other_bonds_since_the_reactants": "Si7–Si11, Si12–Ga145 and Si27–Ga145 formed, and Si7–Ga145, Si11–Si12 and Si11–Si27 parted"}, {"state": "saddle 3", "is": "a saddle", "energy_eV": 0.83, "imaginary_wavenumber_per_cm": 153, "bonded_neighbours_Å": {"Si11": "Si23 2.37, Si7 2.38, Ga145 2.38", "Ga145": "Si11 2.38, Si12 2.43, Si27 2.45, Si23 2.63"}, "loewdin_charges_e": {"Si11": -0.01, "Ga145": -0.05, "mean of all atoms": 0.04}, "moments_muB": {"cell": 1.0, "Si12": 0.55, "Si3": 0.33, "Si4": -0.32}, "gap_eV": {"r²SCAN+rVV10": 0.53, "HSE06-D3(BJ)": 0.84}, "dipole_e_Å": -0.18, "other_bonds_since_the_reactants": "Si7–Si11, Si12–Ga145 and Si27–Ga145 formed, and Si7–Ga145, Si11–Si12 and Si11–Si27 parted"}, {"state": "intermediate 5", "is": "a minimum", "energy_eV": 0.7, "other_bonds_since_the_reactants": "Si7–Si11, Si12–Ga145 and Si27–Ga145 formed, and Si7–Ga145, Si11–Si12 and Si11–Si27 parted"}, {"state": "saddle 4", "is": "a saddle", "energy_eV": 0.76, "imaginary_wavenumber_per_cm": 156, "bonded_neighbours_Å": {"Si11": "Si7 2.35, Si23 2.39, Ga145 2.40", "Ga145": "Si11 2.40, Si27 2.44, Si12 2.45, Si23 2.58"}, "loewdin_charges_e": {"Si11": 0.02, "Ga145": -0.05, "mean of all atoms": 0.04}, "moments_muB": {"cell": 1.0, "Si12": 0.47, "Si8": 0.38, "Si11": -0.12}, "gap_eV": {"r²SCAN+rVV10": 0.27, "HSE06-D3(BJ)": 0.51}, "dipole_e_Å": -0.22, "other_bonds_since_the_reactants": "Si7–Si11, Si12–Ga145 and Si27–Ga145 formed, and Si7–Ga145, Si11–Si12 and Si11–Si27 parted"}, {"state": "intermediate 6", "is": "a minimum", "energy_eV": 0.6, "other_bonds_since_the_reactants": "Si7–Si11, Si12–Ga145 and Si27–Ga145 formed, and Si7–Ga145, Si11–Si12 and Si11–Si27 parted"}, {"state": "the path's end", "is": "a minimum", "energy_eV": 0.6, "bonded_neighbours_Å": {"Si11": "Si7 2.35, Si23 2.46, Ga145 2.41", "Ga145": "Si27 2.40, Si11 2.41, Si12 2.44, Si23 2.54"}, "loewdin_charges_e": {"Si11": 0.1, "Ga145": -0.06, "mean of all atoms": 0.04}, "moments_muB": {"cell": 1.0, "Si12": 0.63, "Si8": -0.51, "Si11": 0.47, "Ga145": 0.12}, "gap_eV": {"r²SCAN+rVV10": 0.72, "HSE06-D3(BJ)": 1.08}, "dipole_e_Å": -0.2, "other_bonds_since_the_reactants": "Si7–Si11, Si12–Ga145 and Si27–Ga145 formed, and Si7–Ga145, Si11–Si12 and Si11–Si27 parted"}]}, "structures": {"about": "Positions in Å of the reacting groups and the atoms that hold them, with the vacuum along +z. The slab is periodic in its plane, so two bonded atoms may be printed a cell apart. The minima and saddles are r²SCAN+rVV10's.", "the path's start": "Si7 8.47 3.81 14.88; Si11 8.35 7.52 15.01; Si12 10.73 7.54 14.96; Si23 7.72 5.68 13.66; Si27 7.64 9.44 13.88; Ga145 7.79 5.59 16.47", "saddle 1": "Si7 8.36 3.99 15.16; Si11 7.36 7.57 15.16; Si12 11.16 7.31 15.45; Si23 7.68 5.74 13.71; Si27 7.62 9.54 13.93; Ga145 9.02 6.24 16.18", "saddle 2": "Si7 8.10 3.86 15.34; Si11 6.94 6.64 15.74; Si12 11.44 7.65 15.49; Si23 7.61 5.59 13.77; Si27 7.64 9.17 14.04; Ga145 9.07 7.51 15.51", "saddle 3": "Si7 8.22 3.86 15.26; Si11 6.93 5.71 16.02; Si12 10.86 7.64 15.13; Si23 7.54 5.57 13.74; Si27 7.66 9.29 14.00; Ga145 8.45 7.42 15.37", "saddle 4": "Si7 8.21 3.80 15.18; Si11 6.99 5.62 16.04; Si12 10.83 7.62 15.10; Si23 7.53 5.56 13.71; Si27 7.64 9.32 13.96; Ga145 8.39 7.42 15.28", "the path's end": "Si7 8.28 3.78 15.03; Si11 7.28 5.60 16.13; Si12 10.87 7.61 15.13; Si23 7.61 5.57 13.69; Si27 7.62 9.39 13.93; Ga145 8.44 7.48 15.14"}, "notes_on_the_results": {"doubts": ["In at least one state a bare dimer is flat, with opposed spins, where the clean face's are buckled. ", "The program warned of the lowest product in HSE06-D3(BJ) (dispersion reference change).", "Another proposed path, which might be lower, came to nothing in DFT. The path has a hump, at which no saddle was found.", "The single point of intermediate 6, whose energy is the one used, lies 0.06 eV below the run that made its structure, so the two are probably in different electronic states."]}, "run_times": ["relaxations with the learned potential PET-MAD and D3(BJ), 5 runs (145 atoms): 69 to 169 s each on 8 vCPUs (AMD EPYC, Intel Xeon).", "r²SCAN+rVV10 relaxation in our DFT code, with the learned potential PET-MAD choosing the steps, 15 runs (145 atoms): 152 to 585 s each on 16 vCPUs (AMD EPYC, Intel Xeon).", "r²SCAN+rVV10 single point in our DFT code, with a search for lower electronic states, 27 runs (145 atoms): 154 to 760 s each on 16 vCPUs (AMD EPYC, AMD EPYC 9755, Intel Xeon).", "search for the step's paths with the learned potential PET-MAD and D3(BJ), 2 runs (145 atoms): 6,661 to 7,568 s each on 16 vCPUs (AMD EPYC).", "r²SCAN+rVV10 search for saddles and their ends in our DFT code, with the learned potential PET-MAD choosing the steps, 5 runs (145 atoms): 9,745 to 48,946 s each on 16 vCPUs (AMD EPYC, Intel Xeon).", "search for the lowest product with the learned potential PET-MAD and D3(BJ) (145 atoms): 113 s on 16 vCPUs (AMD EPYC).", "rev-vdW-DF2 single point in our DFT code, with a search for lower electronic states, 5 runs (145 atoms): 72 to 102 s each on 16 vCPUs (AMD EPYC).", "RPBE single point in our DFT code, with a search for lower electronic states, 5 runs (145 atoms): 61 to 98 s each on 16 vCPUs (AMD EPYC).", "HSE06-D3(BJ) single point in our DFT code, with a search for lower electronic states, 4 runs (145 atoms): 18 to 21 s each on one H100.", "HSE06-D3(BJ) single point in our DFT code, with a search for lower electronic states (145 atoms): 18 s on one H200.", "r²SCAN+rVV10 force constants by finite differences in our DFT code, 8 runs (145 atoms): 775 to 2,032 s each on 16 vCPUs (AMD EPYC, Intel Xeon).", "rev-vdW-DF2 single points on 5 structures in our DFT code, with a search for lower electronic states (145 atoms): 692 s on 16 vCPUs (AMD EPYC).", "RPBE single points on 5 structures in our DFT code, with a search for lower electronic states (145 atoms): 623 s on 16 vCPUs (AMD EPYC).", "HSE06-D3(BJ) single points on 5 structures in our DFT code, with a search for lower electronic states (145 atoms): 9,703 s on 16 vCPUs (Intel Xeon)."]}